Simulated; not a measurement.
{"formula": "CaLaAsS", "space_group": "R3m", "property": "relaxed structure and formation energy", "method": {"name": "r²SCAN+rVV10", "program": "dft"}, "notes": ["A learned potential took the relaxation's first steps, and DFT finished it. No distortion of lower symmetry was looked for, except any that an order of spins or orbitals brings, so the crystal may be unstable against one.", "The hull is built from a list of measured and predicted phases of these elements, in the same method. Most of those were relaxed by a learned potential and then loosely by DFT, which in a few left the potential's cell as it was.", "Our list of phases has no other structure of this formula, so none was compared."], "caution": "Some of these results are doubtful; see the notes after them.", "values": {"formation_energy_eV_per_atom": -2.066, "energy_above_hull_meV_per_atom": 94, "cohesive_energy_eV_per_atom": 5.21, "band_gap_eV": 0.9, "gap_is_direct": false, "least_direct_gap_eV": 1.28, "density_g_per_cm3": 4.47, "volume_Å3_per_atom": 26.57, "magnetic_order": "none", "dimensions_of_bonding": 3, "is_polar": true, "nearest_neighbours_Å": {"Ca–S": 2.97, "La–As": 2.97}, "neighbours": {"Ca": "3 S at 2.97 Å and 3 As at 2.98 Å [CaS₃As₃ octahedron]", "La": "3 As at 2.97 Å and 3 S at 3.02 Å [LaAs₃S₃ octahedron]", "As": "3 La at 2.97 Å and 3 Ca at 2.98 Å", "S": "3 Ca at 2.97 Å and 3 La at 3.02 Å"}, "lowest_mixture_of_other_formulas": [{"formula": "LaAs", "space_group": "Fm-3m", "share_of_atoms": 0.5, "formation_energy_eV_per_atom": -1.834, "structure_is_from": "the Materials Project"}, {"formula": "CaS", "space_group": "Fm-3m", "share_of_atoms": 0.5, "formation_energy_eV_per_atom": -2.485, "structure_is_from": "the Materials Project"}], "energy_above_that_mixture_meV_per_atom": 94}, "structure": {"cell": {"a": 4.251, "c": 20.374}, "sites": [["Ca", "3a", 0, 0, 0], ["La", "3a", 0, 0, 0.4983], ["As", "3a", 0, 0, 0.7497], ["S", "3a", 0, 0, 0.2511]], "relaxed_in": "r²SCAN+rVV10", "before_relaxation": {"source": "a calculated one from the Alexandria database", "space_group": "R3m", "cell": {"a": 4.272, "c": 20.49}, "sites": [["Ca", "3a", 0, 0, 0], ["La", "3a", 0, 0, 0.4986], ["As", "3a", 0, 0, 0.75], ["S", "3a", 0, 0, 0.2502]]}}, "notes_on_the_results": {"notes": ["Through its 3 As and 3 S, Ca shares edges with 6 Ca and 6 La, and corners with 6 La. Through its 3 As and 3 S, La shares edges with 6 Ca and 6 La, and corners with 6 Ca.", "The formation energy is relative to fcc Ca, double hcp La, grey As and orthorhombic S₈.", "No moments survive from a start with parallel spins.", "The band gap is indirect, from Γ to the zone-boundary point k = (0, 0.5, 1). The least direct gap lies at the zone-boundary point k = (0, 0.5, 1). Here k is in the reciprocal axes of the conventional cell.", "At its size, the gap in r²SCAN+rVV10 is typically 20 to 40% too narrow, by our tests, and can be under half the real one."], "on_the_method": {"known_error": "On compounds with a large volume per atom in our tests, it missed measured formation enthalpies by 0.06 eV per atom and volumes by 1.7% on average. Its competing phases and elements may have used any of our builds. Put on one zero, their energies agreed within 0.13 meV per atom in nine of ten, but about one magnetic run in fifty ended in another state."}}, "run_times": {"relaxation_and_ground_state": ["The learned potential PET-MAD, first guess at the structure, which DFT may not use (4 atoms): 10 s on 4 vCPUs (Intel Xeon).", "r²SCAN+rVV10 single point, 2 runs (4 atoms): 7 s (108 k-points, spin-polarised) and 8 s (392 k-points) on 4 vCPUs (AMD EPYC).", "r²SCAN+rVV10 relaxation (4 atoms, 196 k-points, 7 steps): 14 s on 4 vCPUs (AMD EPYC).", "r²SCAN+rVV10 single point with band energies, 3 runs (4 atoms, 242 k-points): from 5 s (bands at 21 k-points) to 17 s (bands at 150 k-points) on 4 vCPUs (AMD EPYC), summing to 31 s.", "Together these used 4.7 vCPU-minutes."]}}